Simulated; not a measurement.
{"formula": "CaZnPI", "space_group": "R-3m", "property": "band gap", "method": {"name": "HSE06, without phonons or spin–orbit coupling, but for the values that name the coupling", "program": "dft", "known_error": "In our tests on 150 semiconductors to which it gave 1 to 4 eV, HSE06 missed the measured gap by 0.3 eV on average, and was up to about 1 eV too narrow in ionic ones."}, "notes": ["The change that spin–orbit coupling makes to the gap is from HSE06 made self-consistent with it.", "In our tests on 16 gaps under 4 eV, HSE06 with the coupling was 0.2 eV narrower than measured on average, and it can be 1 eV narrower in an ionic crystal.", "Coordinates of k are in the reciprocal axes of the conventional cell."], "structure": {"cell": {"a": 4.109, "c": 42.222}, "sites": [["Ca", "6c", 0, 0, 0.0792], ["Zn", "6c", 0, 0, 0.3121], ["P", "6c", 0, 0, 0.371], ["I", "6c", 0, 0, 0.2083]], "relaxed_in": "r²SCAN+rVV10", "starting_structure": "a calculated one from the Alexandria database"}, "values": {"band_gap_eV": 1.95, "gap_type": "direct", "valence_top_at": "Γ", "conduction_bottom_at": "Γ", "least_direct_gap_eV": 1.95, "band_gap_with_spin_orbit_eV": 1.86, "least_direct_gap_with_spin_orbit_eV": 1.86}, "ground_state": {"method": "r²SCAN+rVV10", "program": "dft", "energy_above_hull_meV_per_atom": 38, "band_gap_eV": 1.4, "band_gap_with_spin_orbit_eV": 1.32, "magnetic_order": "none"}, "notes_on_the_results": {"notes": ["The conduction bands are as low at the zone-boundary point k = (0, 0, 1.5), to within 0.01 eV."]}, "run_times": {"this_property": ["HSE06 single point with band energies, 2 runs (8 atoms): 8 s (16 k-points, bands at 1 k-point) and 47 s (100 k-points, bands at 2 k-points) on 16 vCPUs (Intel Xeon).", "HSE06+SOC single point with band energies (8 atoms, 16 k-points, bands at 1 k-point): 70 s on 16 vCPUs (Intel Xeon).", "Together these used 33 vCPU-minutes."]}}